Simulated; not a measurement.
{"formula": "MgCd3Te4", "space_group": "P-43m", "property": "point defect", "of": {"defect": "Nd on Cd's site"}, "method": {"name": "r²SCAN+rVV10 supercell at one k-point, searched from several starting structures in PBEsol, corrected for its size, and set against HSE06's band edges, with the 4f electrons of Nd held in the core, as many as Nd³⁺ has", "program": "VASP 6.6.1, with our DFT code for the band edges and the permittivity, and pydefect 0.10.1 for the correction", "known_error": "This sort of defect wasn't checked systematically, but donors' levels deeper than 0.1 eV were 0.4 eV from measured ones on average, and anion vacancies' 0.6 eV; any level at which the 4f shell of Nd gains or loses an electron is missing, and so is any charge that needs one; formation energies were 0.5 eV off for Schottky and Frenkel pairs, nearly all in halides, and a like calculation of neutral oxygen vacancies was 0.8 eV off."}, "notes": ["Charges from +1 to −3 were calculated, in a supercell of 48 atoms whose images lie 11.3 Å apart. There, at one mean-value k-point, away from Γ, VASP relaxed 17 defect structures with PBEsol, and then, with r²SCAN+rVV10, the best at each charge that the defect held. A relaxation stops, often at its first step in the second functional, once it is predicted to gain under 4 meV more in the first or 8 meV in the second, and that gain is counted. One that runs out of steps may have up to 50 meV left. The size correction (after Kumagai and Oba) uses a static permittivity of 9.5.", "The 4f electrons of Nd are held in the core, so any band edge, level or trapping that they would bring is left out.", "A DX centre isn't ruled out, since the search has missed that deep state of charge −1 in other such donors. Only the nearest neighbours are listed, so longer bonds may be left out.", "The remaining notes are on the crystal's structure and ground state.", "The gap in r²SCAN+rVV10 is typically 20 to 30% too narrow, by our tests.", "With spin–orbit coupling a gap in r²SCAN+rVV10 is usually too narrow, so it needn't be nearer the real one than the gap without."], "caution": "Some of these results are doubtful; see the notes after them.", "values": {"host_band_gap_eV": 2.0, "stable_charges": [1, 0], "transition_levels": [{"charges": "+1/0", "above_valence_band_eV": 1.98, "below_conduction_band_eV": 0.02, "kind": "shallow donor"}], "formation_energy_with_fermi_level_at_valence_band_top_eV": {"+1": 0.17, "0": 2.14, "-1": 4.5}, "formation_energy_with_fermi_level_in_mid_gap_eV": 1.16, "growth_for_these_energies": {"favours_the_defect": "most", "chemical_potentials_from_elements_at_0_K_eV": {"Nd": -2.81, "Cd": 0.0}, "in_equilibrium_with": ["elemental Cd", "solid MgTe from the Materials Project", "solid Nd₂Te₃ from the Materials Project"]}}, "structure": {"cell": {"a": 6.496}, "sites": [["Mg", "1a", 0, 0, 0], ["Cd", "3c", 0, 0.5, 0.5], ["Te", "4e", 0.2472, 0.2472, 0.2472]], "relaxed_in": "r²SCAN+rVV10", "starting_structure": "an ordered model of a disordered alloy, made by putting other elements into a structure from the Materials Project or the Crystallography Open Database and relaxing it with the learned potential PET-OMat"}, "ground_state": {"method": "r²SCAN+rVV10", "program": "our DFT code", "energy_above_hull_meV_per_atom": 2, "magnetic_order": "none"}, "repeats": [{"of": "the study of a defect", "report": ["With r²SCAN+rVV10, our DFT code recomputed the charge states that are stable or nearly so, on VASP's structures, with other PAW files and elemental energies. The conditions of growth, the permittivity and HSE06's shift of the band edges weren't recomputed. Our DFT code's orbitals weren't examined, so VASP's runs decide which states count, and which of them move with a band edge. The f projector that our DFT code uses for Nd was set by agreement with VASP, so this repeat isn't wholly independent. VASP's values are in brackets. Counting from the valence-band top, it has (+1/0) shallow, about 0.021 eV from the conduction-band bottom by a hydrogen-like model (shallow, about 0.021 eV from the conduction-band bottom by a hydrogen-like model). The defect's formation energy in mid-gap is 1.13 eV (1.16 eV). A shallow level comes from our DFT code's own mass, but the search for a deeper state wasn't repeated.", "VASP finds no acceptor level, and the states that our DFT code repeated give none. A shallow level is a hydrogen-like estimate from our DFT code's own mass, and the search for a deeper state wasn't repeated."], "run_times": {"this_calculation": ["Our DFT code, r²SCAN+rVV10 single point, 2 runs (48 atoms, 1 k-point): 15 s and 30 s (charged cell) on 4 vCPUs (AMD EPYC).", "pydefect, finite-size charge corrections: 3 s on 4 vCPUs (AMD EPYC).", "Our DFT code, r²SCAN+rVV10 single point with band energies, 2 runs (8 atoms, 5×5×5 k-mesh): 7 s (bands at 4 k-points) and 10 s (bands at 26 k-points) on 4 vCPUs (AMD EPYC).", "Together these used 4.3 vCPU-minutes."]}}], "notes_on_the_results": {"notes": ["Aligned by the mean electrostatic potential, HSE06's valence-band top lies 0.23 eV below r²SCAN+rVV10's, and its conduction-band bottom 0.15 eV above r²SCAN+rVV10's, whose gap is 1.61 eV with the supercell's settings. These values leave out spin–orbit coupling, which narrows the ground state's gap by 0.26 eV. Unless it is said below, a deep level stays put while those edges move, so its depth changes by that edge's shift.", "The level (+1/0) is shallow: no deeper state of its electron was found by a search that began in PBEsol, and a hydrogen-like model with a calculated band mass of 0.14 free-electron masses binds it by roughly 0.021 eV. No negative state was found to be stable in the gap (though the crossing (+1/−1) lies only 0.17 eV inside the conduction band).", "At a charge of +1, it has 4 Te at 3.02 Å, where Cd had 4 Te at 2.82 Å.", "At a charge of −1 it or the atoms near it can rearrange, but the best such structure that was found misses being stable by 0.36 eV where it comes nearest: it has 4 Te at 3.03 to 3.16 Å and 1 Cd at 3.06 Å, where Cd had 4 Te at 2.82 Å, and lies 0.3 Å off the site, and one Cd atom has moved 1.8 Å towards the defect's site.", "These energies put the crystal 2 meV per atom above its competing phases of other formulas, which is within the functional's error, so it is taken as level with them, which narrows the chemical potentials' range or fixes them.", "With the Fermi level at the valence-band top, the formation energy is 7.62 eV at a charge of −2 and 10.13 eV at −3. By these runs those charges are never stable, and in a larger cell the defect may not keep them."]}, "run_times": {"this_property": ["Our DFT code, r²SCAN single point, 2 runs (8 atoms): 6 s (32 k-points) and 10 s (128 k-points) on 4 vCPUs (AMD EPYC).", "Our DFT code, r²SCAN single point with band energies, 3 runs (8 atoms): from 8 s (32 k-points, bands at 8 k-points) to 9 s (32 k-points, bands at 19 k-points) on 4 vCPUs (AMD EPYC), summing to 25 s.", "Our DFT code, HSE06 single point with band energies (8 atoms, 32 k-points, bands at 1 k-point): 18 s on 16 vCPUs (AMD EPYC).", "Our DFT code, r²SCAN DFPT Γ-point phonons, permittivity and Born charges with their ground state (8 atoms, 54 k-points, 54-point k-mesh for the density and further k-points of its own for the field's response): 40 s on 16 vCPUs (AMD EPYC).", "pydefect, finite-size charge corrections, 24 runs: 1 to 3 s each on 4 vCPUs, summing to 47 s.", "Its runs, timed or not, include those on the perfect crystal, and any on an element, but not those behind its hull of competing phases."]}}